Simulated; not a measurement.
{"formula": "MnSb2F8", "space_group": "C2/m", "property": "magnetocrystalline anisotropy and orbital moments", "method": {"name": "r²SCAN with spin–orbit coupling, in the projected form, by second variation", "program": "dft", "known_error": "On insulators with first-row d³ or high-spin d⁵ ions in our tests, it missed the measured anisotropy by up to 0.35 meV per magnetic atom. On eight of those in the DFT code, second variation missed by up to 0.13 meV, which was half of that crystal's measured value, and gave the wrong sign for one with a tiny anisotropy. r²SCAN has no unique form for spins that can tilt. On 60 random magnets with small cells, in the DFT code but with older PAW data and coarser k-meshes, the spin–orbit part in its multicollinear form, which we trust less, differed from the projected form's by a median of 21%, and had the other sign for 6. In the projected form, second variation came within 10% of self-consistent runs for 56 of the 58 of those that had both."}, "notes": ["These values belong to the calculated collinear order, which may well not be the real one, and another order would have others.", "Spin–orbit coupling is added to the collinear state by second variation. In r²SCAN the spin moments within atomic spheres are Mn ±4.24 μB. This calculation leaves out the U, so its moments and gap differ from the ground state's. Without spin–orbit coupling, and on a rough k-mesh, the gap is about 3.6 eV.", "The anisotropy is for 0 K, and includes the dipolar energy. We haven't tested the orbital moments against measurements.", "The remaining notes are on the crystal's structure and ground state.", "In our tests on five chlorides and bromides, the gap in r²SCAN with a U was up to 1.5 eV too narrow. We have tested no fluoride, whose gap may be several eV too narrow.", "r²SCAN+U+rVV10 can choose the wrong magnetic order, or give one to a crystal that really has none."], "caution": "Some of these results are doubtful; see the notes after them.", "values": {"anisotropy_constant_MJ_per_m3": 0.047, "anisotropy_energy_meV_per_magnetic_atom": 0.048, "easy_axis": "[1 0.79 0.37]", "hard_axis": "[0.46 −0.86 1]", "direction_is_clear_of_the_known_error": false, "orbital_moments_μB": {"spins along [1 0.79 0.37]": {"Mn": 0.002}, "spins along [−0.13 0.39 1]": {"Mn": 0.002}}}, "structure": {"cell": {"a": 9.373, "b": 7.026, "c": 5.111, "beta": 107.07}, "sites": [["Mn", "2a", 0, 0, 0], ["Sb", "4i", 0.3379, 0, 0.6839], ["F", "4i", 0.133, 0, 0.7199], ["F", "4i", 0.3907, 0, 0.0896], ["F", "8j", 0.1479, 0.2032, 0.2343]], "relaxed_in": "r²SCAN+U+rVV10 (U = 1.7 eV on Mn)", "starting_structure": "a calculated one from the Alexandria database"}, "ground_state": {"method": "r²SCAN+U+rVV10", "program": "dft", "energy_above_hull_meV_per_atom": 12, "magnetic_order": "antiferromagnetic"}, "notes_on_the_results": {"notes": ["In the calculated order, spins are parallel out to 5.11 Å, and opposed in half of the Mn–Mn pairs at 5.86 Å and in half at 6.81 Å. The real crystal's pattern can be another.", "The easiest direction comes out as [1 0.79 0.37]. Spins along [−0.13 0.39 1] cost 0.048 meV per magnetic atom more, and along [0.46 −0.86 1], the hardest, 0.064. The barrier between the first two is K = 0.047 MJ/m³. K is less than semilocal functionals usually miss by in an insulator, so which direction is easier isn't settled. The order has less symmetry than the crystal, and this is for the domain whose spins are reversed by the shortest step along [1 −1 0] and kept by that along [110].", "In meV per magnetic atom, the energy along [−0.13 0.39 1] less that along [1 0.79 0.37] is made of +0.042 from spin–orbit coupling in second variation and +0.005 from the dipolar fields between the atoms (without a sample's shape). Half the change in each element's spin–orbit energy is Mn +0.026, Sb +0.019, F −0.003. That splits what two elements cause together equally between them, and would add up to the first part if second order were exact.", "Orbital moments are means over a site's atoms, projected on orthogonalised (Löwdin) atomic orbitals, in second variation, and positive where parallel to the atom's spin.", "The dipolar part is summed over the spin density of the run without spin–orbit coupling. It leaves out each atom's field on itself, taking an atom to be all the points that lie nearest to it. With touching spheres as the atoms, it would be +0.001 meV per magnetic atom, in place of +0.005.", "In its projected form, r²SCAN sees the spin density only along the direction that is being tested, so a tilt of the spins away from that direction has no exchange field.", "The finest k-mesh has 256 points, with a smearing of 0.05 eV. The directions are compared by their free energies at that smearing. The PAW data and the cutoff, of 627 eV, are the defaults of the DFT code."]}, "run_times": {"this_property": ["r²SCAN single point (22 atoms, 32 k-points, spin-polarised): 33 s on 4 vCPUs (Intel Xeon).", "NumPy and SciPy, dipolar sum over the spin density: 18 s on 4 vCPUs (Intel Xeon).", "r²SCAN single point with force-theorem magnetic anisotropy, continued from the converged state, 2 runs (22 atoms, 32 k-points, spin-polarised): 2.7 min and 7.7 min (256-point k-mesh for the non-self-consistent bands) on 4 vCPUs (Intel Xeon).", "Together these used 45 vCPU-minutes."]}}